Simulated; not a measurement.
{"formula": "Li2CaPbBr6", "space_group": "R3", "property": "relaxed structure and formation energy", "method": {"name": "r²SCAN+rVV10", "program": "dft"}, "notes": ["A learned potential took the relaxation's first steps, and DFT finished it. No distortion of lower symmetry was looked for, except any that an order of spins or orbitals brings, so the crystal may be unstable against one.", "The values with spin–orbit coupling rest on a further run, with no atom moved. All the others leave it out. In our tests on four compounds of Pb, formation energies lay 0.12 eV per atom below measured enthalpies on average without the coupling, and 0.03 below with it.", "The hull is built from a list of measured and predicted phases of these elements, in the same method. Most of those were relaxed by a learned potential and then loosely by DFT, which in a few left the potential's cell as it was.", "Without spin–orbit coupling, which lowers free atoms of Tl, Pb, Bi and Po, the cohesive energy is too high.", "A label such as Li1 counts that element's sites, in the structure's order.", "The formation energy is relative to bcc Li, fcc Ca, fcc Pb and solid Br₂.", "Our list of phases has no other structure of this formula, so none was compared.", "Without spin–orbit coupling, the gap in r²SCAN+rVV10 of a halide of Tl or Pb is typically about 10% too narrow.", "With spin–orbit coupling a gap in r²SCAN+rVV10 is usually too narrow, so it needn't be nearer the real one than the gap without."], "structure": {"cell": {"a": 7.13, "c": 19.148}, "sites": [["Li", "3a", 0, 0, 0], ["Li", "3a", 0, 0, 0.5016], ["Ca", "3a", 0, 0, 0.1959], ["Pb", "3a", 0, 0, 0.7002], ["Br", "9b", 0.0037, 0.3678, 0.2599], ["Br", "9b", 0.0067, 0.6158, 0.7615]], "relaxed_in": "r²SCAN+rVV10", "before_relaxation": {"source": "a calculated one from the Alexandria database", "space_group": "R3", "cell": {"a": 7.236, "c": 19.588}, "sites": [["Li", "3a", 0, 0, 0], ["Li", "3a", 0, 0, 0.5], ["Ca", "3a", 0, 0, 0.1952], ["Pb", "3a", 0, 0, 0.6978], ["Br", "9b", 0.0052, 0.3652, 0.2605], ["Br", "9b", 0.0098, 0.622, 0.7626]]}}, "values": {"formation_energy_eV_per_atom": -1.676, "energy_above_hull_meV_per_atom": 25, "cohesive_energy_eV_per_atom": 3.42, "band_gap_eV": 3.94, "gap_is_direct": false, "least_direct_gap_eV": 4.1, "density_g_per_cm3": 4.38, "volume_Å3_per_atom": 28.1, "magnetic_order": "none", "formation_energy_with_spin_orbit_eV_per_atom": -1.645, "band_gap_with_spin_orbit_eV": 3.3, "least_direct_gap_with_spin_orbit_eV": 3.4, "dimensions_of_bonding": 3, "is_polar": true, "nearest_neighbours_Å": {"Li–Br": 2.65, "Ca–Br": 2.88, "Pb–Br": 3.0}, "neighbours": {"Li1": "6 Br (3 at 2.69 and 3 at 2.83 Å) [LiBr₆ octahedron, angles 83 to 95°]", "Li2": "6 Br (3 at 2.65 and 3 at 2.85 Å) [LiBr₆ octahedron, angles 86 to 94°]", "Ca": "6 Br (3 at 2.88 and 3 at 2.91 Å) [CaBr₆ octahedron, angles 81 to 103°]", "Pb": "6 Br (3 at 3.00 and 3 at 3.04 Å) [PbBr₆ octahedron, angles 80 to 106°]", "Br1": "2 Li at 2.69 and 2.85 Å, 1 Ca at 2.88 Å and 1 Pb at 3.04 Å", "Br2": "2 Li at 2.65 and 2.83 Å, 1 Ca at 2.91 Å and 1 Pb at 3.00 Å"}, "shortest_distances_of_other_pairs_Å": {"Li–Ca": 3.75, "Li–Pb": 3.8}, "lowest_mixture_of_other_formulas": [{"formula": "LiBr", "space_group": "Fm-3m", "share_of_atoms": 0.4, "formation_energy_eV_per_atom": -1.736, "structure_is_from": "the Materials Project"}, {"formula": "PbBr2", "space_group": "Pnma", "share_of_atoms": 0.3, "formation_energy_eV_per_atom": -1.055, "structure_is_from": "the Materials Project"}, {"formula": "CaBr2", "space_group": "R-3m", "share_of_atoms": 0.3, "formation_energy_eV_per_atom": -2.298, "structure_is_from": "Alexandria"}], "energy_above_that_mixture_meV_per_atom": 25}, "notes_on_the_results": {"notes": ["Through its 6 Br, Li1 shares a face with 1 Ca, edges with 3 Pb, and corners with 6 Li (Li–Br–Li 139 to 145°) and 3 Ca. Through its 6 Br, Li2 shares a face with 1 Pb, edges with 3 Ca, and corners with 6 Li (Li–Br–Li 139 to 145°) and 3 Pb. Through its 6 Br, Ca shares a face with 1 Li, edges with 3 Li, and corners with 3 Li and 6 Pb. Through its 6 Br, Pb shares a face with 1 Li, edges with 3 Li, and corners with 3 Li and 6 Ca.", "The CaBr₂ in the mixture lies 7 meV per atom below a measured form, which is in space group Pnnm (COD 4031227).", "No moments survive from a start with parallel spins.", "The band gap is indirect, from a point near k = (0.25, −0.07, 0.1) to the zone-boundary point k = (0, 0, 1.5). The least direct gap lies at the zone-boundary point k = (0, 0, 1.5). Here k is in the reciprocal axes of the conventional cell."], "on_the_method": {"known_error": "On compounds with a large volume per atom in our tests, it missed measured formation enthalpies by 0.06 eV per atom and volumes by 1.7% on average. Its competing phases and elements may have used any of our builds. Put on one zero, their energies agreed within 0.13 meV per atom in nine of ten, but about one magnetic run in fifty ended in another state."}}, "run_times": {"relaxation_and_ground_state": ["The learned potential PET-MAD, first guess at the structure, which DFT may not use (10 atoms): 13 s on 4 vCPUs (AMD EPYC).", "r²SCAN+rVV10 single point, 3 runs (10 atoms): from 9 s (25 k-points) to 24 s (162 k-points) on 4 vCPUs (Intel Xeon), summing to 55 s.", "r²SCAN+rVV10 relaxation (10 atoms, 50 k-points, 7 steps): 11 s on 16 vCPUs (Intel Xeon).", "r²SCAN+rVV10 single point with band energies, 3 runs (10 atoms, 50 k-points): from 22 s (bands at 30 k-points) to 27 s (bands at 41 k-points) on 4 vCPUs (Intel Xeon), summing to 73 s.", "r²SCAN+rVV10+SOC single point with band energies, 2 runs (10 atoms, 25 k-points): 10 s (bands at 10 k-points) and 15 s (with a search for the band edges over many further k-points) on 16 vCPUs (Intel Xeon).", "Together these used 19 vCPU-minutes."]}}